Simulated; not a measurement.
{"formula": "CsTl2SbO4", "space_group": "Pmn2_1", "property": "electric field gradients and quadrupole couplings", "method": {"name": "r²SCAN+rVV10", "program": "dft", "known_error": "In our tests on 74 crystals, 83 quadrupole couplings of various elements lay typically 10% from the measured ones, and within 25% four times in five, though small ones can be far off."}, "notes": ["The gradients are for atoms at rest. Vzz is the tensor's principal value of largest size. A coupling is the size of eQVzz/h, for the isotope's tabulated quadrupole moment Q (Stone, IAEA, INDC(NDS)-0833, 2021). A site's number counts its element's sites in the structure's order.", "Spin–orbit coupling is left out, which can move the gradients at and beside Tl and Sb. In our tests it moved some heavy elements' by next to nothing, and Bi's in Bi₂Se₃ by over half.", "We haven't compared a gradient at Tl with measurement, so the known error doesn't cover it.", "The remaining notes are on the crystal's structure and ground state.", "The gap in r²SCAN+rVV10 is typically 20 to 30% too narrow, by our tests."], "structure": {"cell": {"a": 8.196, "b": 8.063, "c": 5.696}, "sites": [["Cs", "2a", 0, 0.1002, 0], ["Tl", "4b", 0.2173, 0.332, 0.4906], ["Sb", "2a", 0, 0.7395, 0.4599], ["O", "2a", 0, 0.6981, 0.1301], ["O", "2a", 0, 0.9666, 0.5164], ["O", "4b", 0.1942, 0.6386, 0.572]], "relaxed_in": "r²SCAN+rVV10", "starting_structure": "a calculated one from the Alexandria database"}, "values": {"sites": {"Cs": {"Vzz_1e21_V_per_m2": -7.71, "asymmetry": 0.62, "isotope": "133Cs", "quadrupole_coupling_size_MHz": 0.64, "highest_NQR_line_MHz": 0.131}, "Tl": {"Vzz_1e21_V_per_m2": -9.26, "asymmetry": 0.32}, "Sb": {"Vzz_1e21_V_per_m2": -7.99, "asymmetry": 0.67, "Vzz_axis": "towards a neighbouring O", "isotope": "121Sb", "quadrupole_coupling_size_MHz": 105, "highest_NQR_line_MHz": 29.3}, "O1": {"Vzz_1e21_V_per_m2": 9.55, "asymmetry": 0.46, "isotope": "17O", "quadrupole_coupling_size_MHz": 5.91, "highest_NQR_line_MHz": 1.71}, "O2": {"Vzz_1e21_V_per_m2": 12.4, "asymmetry": 0.06, "isotope": "17O", "quadrupole_coupling_size_MHz": 7.69, "highest_NQR_line_MHz": 2.3}, "O3": {"Vzz_1e21_V_per_m2": 10.6, "asymmetry": 0.2, "isotope": "17O", "quadrupole_coupling_size_MHz": 6.59, "highest_NQR_line_MHz": 1.96}}}, "ground_state": {"method": "r²SCAN+rVV10", "program": "dft", "energy_above_hull_meV_per_atom": 116, "magnetic_order": "none"}, "notes_on_the_results": {"notes": ["By Löwdin's projections, Sb's p orbital along the axis of Vzz holds 0.61 electrons, and the two across it 0.62 each on average. These counts move charge from anions to cations, so they compare only between sites with like neighbours, and to about 0.03 electron. In our tests an imbalance of under 0.2 electron followed the gradient poorly."]}, "run_times": {"this_property": ["r²SCAN+rVV10 single point with electric field gradients (16 atoms, 120 k-points): 18 s on 16 vCPUs (Intel Xeon).", "r²SCAN+rVV10 single point (16 atoms, 120 k-points): 21 s on 16 vCPUs (Intel Xeon).", "Together these used 10 vCPU-minutes."]}}